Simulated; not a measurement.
{"formula": "CoSCl", "space_group": "Pmmn", "property": "Bader charges", "method": {"name": "r²SCAN+rVV10, with Bader's analysis of the density", "program": "our DFT code", "known_error": "In our tests on over 100 crystals, our DFT code's and VASP's mean charges of an element differed by 0.01 e in the median, and by about 0.3 e at most, in perchlorates, where our DFT code's match a calculation with all the electrons."}, "notes": ["A Bader charge is not an oxidation state: in a salt it's usually smaller, and in an alloy it also counts how the atoms share the space.", "Our own script averages the atoms' charges, and gives any maximum of the density on a bond between two like atoms of a non-metal or metalloid to those atoms."], "caution": "The crystal's structure or ground state is in some doubt; see the notes after the results.", "values": {"mean_charges_e": {"Co": 0.9, "S": -0.44, "Cl": -0.46}, "mean_basin_volumes_Å3": {"Co": 9.0, "S": 18.1, "Cl": 25.8}}, "structure": {"origin_choice": 2, "cell": {"a": 3.279, "b": 4.427, "c": 7.29}, "sites": [["Co", "2a", 0.25, 0.25, 0.1339], ["S", "2b", 0.25, 0.75, 0.0691], ["Cl", "2b", 0.25, 0.75, 0.6516]], "relaxed_in": "r²SCAN+rVV10", "starting_structure": "a calculated one, made by putting other elements into a structure from the Materials Project or the Crystallography Open Database and relaxing it with the learned potential PET-OMat"}, "ground_state": {"method": "r²SCAN+rVV10", "program": "our DFT code", "energy_above_hull_meV_per_atom": 83, "magnetic_order": "none"}, "notes_on_the_results": {"notes": ["The remaining notes are on the crystal's structure and ground state.", "Another structure of this formula, one from OQMD in space group C2/m, lies 11 meV per atom below the crystal.", "In r²SCAN+rVV10, a gap as narrow as this crystal's is often half the real one, or less."]}, "run_times": {"this_property": ["Our DFT code, r²SCAN+rVV10 single point with Bader charges (6 atoms, 360 k-points): 19 s on 4 vCPUs (Intel Xeon)."]}}